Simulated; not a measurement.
{"subject": "Segregation of N to the coincidence interface of Ru(0001) with β-Si3N4(0001)", "series": ["Guests at the coincidence interface of Ru(0001) with β-Si3N4(0001), in which the guest changes", "N at the interfaces of Ru (hcp), in which the other material or the faces that meet changes"], "method": "Plane-wave PAW r²SCAN, at a cutoff of 510 eV, with no spin–orbit coupling, zero-point energy or entropy. The periodic cell has 318 sites and one guest for every 1.58 nm² of the interface, 13.5 Å from its images. Its size is fixed, and its second interface, whose atoms are held, is 12.5 Å away across the Ru. The learned potential PET-MAD proposed forms at the interface from 84 starts. r²SCAN relaxed 7 of those forms, mostly the likeliest to be lowest. The perfect crystal, in a cell of 96 sites, was searched likewise. The starts had the guest both on sites and in holes, and an atom that it replaces goes to the perfect crystal. A guest beside a vacancy wasn't tried, and a large one may lie lower there. Nor was it tried on the sites of the Si3N4 or inside that, where it may lie lower. Relaxations ran to 0.015 eV/Å, looser than the program's default, on 2 k-points with a Gaussian smearing of 0.25 eV. Each energy is a single point on 16 k-points, at a smearing of 0.15 eV, with a search for lower electronic states, extrapolated to no smearing. In those the program solves a few k-points and interpolates to the rest, which isn't its default, and the search's trials take a coarser mesh. The other cells' meshes are about as dense. The other methods are such single points on r²SCAN's lowest structures, scaled to their own volume of Ru: PBEsol (480 eV, lengths × 0.9954) and RPBE (480 eV, lengths × 1.0116). Neighbours are an element's atoms up to 1.25 times as far as its nearest. A segregation energy is a form's energy less that of the guest's lowest form in the perfect crystal, so a negative one means that the interface binds it. Whether the guest would dissolve or precipitate isn't tested.", "known_errors": "In our tests on 6 cases at interfaces, twice the area moved the lowest segregation energy by 0.04 eV on average (8% of the mean size, and at most 0.11 eV), and the change in the work of separation by 0.07 eV on average (8% of the mean size, and at most 0.18 eV). Harder searches on other potentials found a form over 0.05 eV lower, in the bulk or at the interface, in none of 20 random cases, and on the faces in 4 of 20. None of those tests had a compound wire or SiO2. ", "lab_check": "Too few measurements could be compared to pass or fail our segregation energies at interfaces. Against the only one, a loosely measured enthalpy at Al's interface with Al₂O₃, r²SCAN bound the guest too weakly, by 57% of the measured size.", "clean_interface": {"method": "r²SCAN", "surface_cells_of_wire_and_partner": [25, 3], "angle_between_their_shortest_lattice_vectors_deg": 30.0, "wire_strain_percent": 0, "partner_principal_strains_percent": [2.6, 2.6], "wire_thickness_A": 12.5, "partner_thickness_A": 12.0, "wire_atoms_in_a_full_layer": 25, "wire_atoms_added_at_the_interface": 0, "wires_outer_layers": [{"atoms": 25, "spacing_from_the_partners_first_layer_A": 2.01}], "pairs_across_the_interface": {"Ru-N": {"shortest_A": 2.09, "within_2.6_A": {"pairs_per_nm2": 11.4, "mean_A": 2.26}}, "Ru-Si": {"shortest_A": 2.3, "within_3.08_A": {"pairs_per_nm2": 17.1, "mean_A": 2.69}}}, "work_of_separation_J_m2": 2.63, "work_of_parting_one_layer_within_the_wire_J_m2": 5.14, "found_by": "learned potentials' searches over translations and the number of the wire's atoms, with the lowest forms relaxed in r²SCAN. The orientation and termination were chosen, and the interface was kept sharp."}, "in_the_perfect_crystal": [{"form": "interstitial", "r²SCAN": {"nearest_site_of_the_clean_cell_A": 1.89, "guest_to_neighbours_A": {"Ru": [2.0, 2.01, 2.01, 2.01, 2.01, 2.01]}, "guest_Voronoi_volume_A3": 8.1, "largest_move_of_the_host_A": 0.12, "guest_Bader_charge_e": -1.13, "guest_Hirshfeld_moment_muB": 0.0}, "PBEsol": {"guest_Hirshfeld_moment_muB": 0.0}, "RPBE": {"guest_Hirshfeld_moment_muB": 0.0}}, {"form": "interstitial", "r²SCAN": {"nearest_site_of_the_clean_cell_A": 1.5, "guest_to_neighbours_A": {"Ru": [1.84, 1.87, 1.87, 1.87]}, "guest_Voronoi_volume_A3": 9.5, "largest_move_of_the_host_A": 0.33, "guest_Bader_charge_e": -0.99, "guest_Hirshfeld_moment_muB": 0.0, "above_the_lowest_eV": 0.19}}], "at_the_interface": [{"form": "interstitial, 0.2 Å from the plane", "such_places_per_nm2": 1.89, "r²SCAN": {"nearest_site_of_the_clean_cell_A": 1.43, "guest_to_neighbours_A": {"Si": [1.71], "Ru": [1.91, 1.95, 2.0]}, "guest_Voronoi_volume_A3": 10.1, "largest_move_of_the_host_A": 0.27, "guest_Bader_charge_e": -1.47, "guest_Hirshfeld_moment_muB": 0.0, "segregation_energy_eV": -2.43}, "PBEsol": {"guest_Hirshfeld_moment_muB": 0.0}, "RPBE": {"guest_Hirshfeld_moment_muB": 0.0}}, {"form": "interstitial, on the plane", "such_places_per_nm2": 0.63, "r²SCAN": {"nearest_site_of_the_clean_cell_A": 1.87, "guest_to_neighbours_A": {"Ru": [1.89, 1.89, 1.89], "N": [2.46, 2.8, 2.8, 2.8]}, "guest_Voronoi_volume_A3": 11.8, "largest_move_of_the_host_A": 0.1, "guest_Bader_charge_e": -0.85, "guest_Hirshfeld_moment_muB": 0.0, "segregation_energy_eV": -1.56}}, {"form": "interstitial, 1.4 Å from the plane", "such_places_per_nm2": 0.63, "r²SCAN": {"nearest_site_of_the_clean_cell_A": 1.65, "guest_to_neighbours_A": {"Ru": [1.88, 1.88, 1.88, 1.9]}, "guest_Voronoi_volume_A3": 10.1, "largest_move_of_the_host_A": 0.28, "guest_Bader_charge_e": -1.02, "guest_Hirshfeld_moment_muB": 0.0, "segregation_energy_eV": -1.22}}, {"form": "interstitial, on the plane", "such_places_per_nm2": 1.89, "r²SCAN": {"nearest_site_of_the_clean_cell_A": 1.82, "guest_to_neighbours_A": {"Ru": [1.88, 1.92, 1.97], "Si": [2.45], "N": [2.56, 2.75, 2.97]}, "guest_Voronoi_volume_A3": 13.0, "largest_move_of_the_host_A": 0.37, "guest_Bader_charge_e": -0.91, "guest_Hirshfeld_moment_muB": 0.0, "segregation_energy_eV": -1.17}}, {"form": "in place of Ru, 0.2 Å from the plane", "such_places_per_nm2": 1.89, "r²SCAN": {"site_without_the_guest": {"neighbours": "1 Si at a mean 2.30 Å, 9 Ru at a mean 2.63 Å and 5 N at a mean 3.41 Å", "Voronoi_volume_A3": 13.3}, "guest_off_that_site_A": 1.32, "guest_to_neighbours_A": {"Si": [1.75], "Ru": [1.93, 2.0]}, "guest_Voronoi_volume_A3": 12.6, "largest_move_of_the_host_A": 0.25, "guest_Bader_charge_e": -1.44, "guest_Hirshfeld_moment_muB": 0.0, "segregation_energy_eV": -0.99}}, {"form": "interstitial, on the plane", "such_places_per_nm2": 1.89, "r²SCAN": {"nearest_site_of_the_clean_cell_A": 1.56, "guest_to_neighbours_A": {"Si": [1.87], "Ru": [1.91, 1.96, 2.1], "N": [2.57, 2.61, 2.8, 2.96, 2.99]}, "guest_Voronoi_volume_A3": 9.8, "largest_move_of_the_host_A": 0.39, "guest_Bader_charge_e": -1.39, "guest_Hirshfeld_moment_muB": 0.0, "segregation_energy_eV": -0.87}}], "lowest_form": {"segregation_energy_eV": {"r²SCAN": -2.43, "PBEsol": -2.05, "RPBE": -2.19}, "agreement": "The methods agree on the sign. In r²SCAN, PBEsol and RPBE the interface binds the guest. They span 0.38 eV, or 16% of the largest."}, "cohesion": {"method": "The cell is parted between its two materials by 13 Å of vacuum, with a dipole correction, and relaxed. The change in the work of separation is the guest's energy on the faces less that in its lowest form at the interface (Rice and Wang's measure), so a positive one strengthens it and a negative one embrittles it. This is ideal brittle parting, with no plasticity, and it matters only as far as the guest gathers there. r²SCAN relaxed 4 of the potential's forms on the faces. The two materials stay joined at the cell's second interface.", "lab_check": "This sort missed its lab check, of the sign of a guest's effect on adhesion. With the guest in the lowest form that counted on either face, r²SCAN (in some cases r²SCAN+rVV10) had the right sign in 12 of 13 cases where it lowers a measured adhesion, and in 6 of 11 where it raises one (3 of 11 before we found values on oxides' faces unsound, and stopped counting them). With the guest kept on the wire's face those were 9 of 13 and 9 of 11. Most of the measurements are loose, and a bare face can be far more reactive than a real one.", "doubts": ["Some of these results are doubtful; see the notes after them."], "with_the_guest_on_the_face_of_the_wire": {"form": "added, 1.1 Å beyond the outermost plane of the face of Ru", "r²SCAN": {"guest_to_neighbours_A": {"Ru": [1.91, 1.91, 1.91]}, "largest_move_of_the_host_A": 0.13, "guest_Bader_charge_e": -0.93, "guest_Hirshfeld_moment_muB": 0.0, "change_in_work_function_eV": 0.05, "segregation_energy_eV": -3.12}, "PBEsol": {"guest_Hirshfeld_moment_muB": 0.0}, "RPBE": {"guest_Hirshfeld_moment_muB": 0.0}, "change_in_work_of_separation_eV_per_guest": {"r²SCAN": -0.69, "PBEsol": -1.0, "RPBE": -0.84}, "at_this_coverage": {"r²SCAN": {"J_m2": -0.07, "percent_of_the_clean_work": -2.7}}, "agreement": "The methods agree on the sign. In r²SCAN, PBEsol and RPBE it lowers the work of separation of the interface. They span 0.31 eV, or 31% of the largest."}, "with_the_guest_on_the_face_of_the_other_material": {"form": "added, 0.7 Å beyond the outermost plane of the face of Si3N4", "r²SCAN": {"guest_to_neighbours_A": {"N": [1.18]}, "largest_move_of_the_host_A": 1.31, "guest_Bader_charge_e": -0.44, "guest_Hirshfeld_moment_muB": 0.32, "change_in_work_function_eV": 0.16, "segregation_energy_eV": -0.71}, "PBEsol": {"guest_Hirshfeld_moment_muB": 0.28}, "RPBE": {"guest_Hirshfeld_moment_muB": 0.28}, "change_in_work_of_separation_eV_per_guest": {"r²SCAN": 1.72, "PBEsol": 1.55, "RPBE": 1.26}, "at_this_coverage": {"r²SCAN": {"J_m2": 0.17, "percent_of_the_clean_work": 6.6}}, "agreement": "The methods agree on the sign. In r²SCAN, PBEsol and RPBE it raises the work of this parting, which isn't the easiest. They span 0.46 eV, or 27% of the largest."}, "notes_on_the_results": {"doubts": ["So its faces are metastable, and the value of a guest that disturbs them is unsure by up to about 0.7 eV.", "The bare Si3N4 is rough and soft. "]}}, "structure": {"about": "The lowest form at the interface, relaxed in r²SCAN, in Å, from the guest outwards. The interface is normal to z.", "cell": [[13.522, 0.0, 0.0], [-6.761, 11.71, 0.0], [0.0, 0.0, 24.551]], "atoms": "N 0.00 0.00 0.00; Si -0.92 -0.02 1.44; Ru 1.47 0.86 -0.88; Ru -0.09 -1.75 -0.87; Ru -1.54 0.88 -0.92; N -1.92 -1.36 1.22; N -1.92 1.41 1.26; N 0.17 0.03 2.73; Ru -0.05 -0.02 -2.95; N 2.48 -1.09 1.23; Ru 2.56 -1.54 -0.84; Si 1.93 -0.13 2.54; N 0.41 2.93 1.23; Ru -2.72 -1.57 -0.78; Ru 0.08 3.19 -0.81; Si -1.29 3.10 1.24; N 2.59 1.51 2.45; Ru 2.66 -0.04 -2.91; Ru 1.31 2.34 -2.90; Ru 1.29 -2.39 -2.88; Ru -1.39 2.39 -2.88; Ru -1.43 -2.32 -2.95; Ru -2.75 -0.06 -2.94; Si -3.72 1.28 1.19; Si 1.51 2.91 2.53; Ru 3.99 0.75 -0.85; Ru 2.70 3.06 -0.84; Si -2.45 -2.21 2.59; Si -0.86 0.08 4.12; Ru 1.21 -3.97 -0.73; Ru -1.45 -3.90 -0.98; Ru -2.78 3.19 -0.73; Ru -4.13 0.68 -0.99; Si 3.21 -2.64 1.24; N -1.91 -1.34 4.05; N -1.90 1.52 4.04; N 2.40 -0.96 4.03; Si -1.23 -4.58 1.20; N -1.70 -3.78 2.66; N -4.17 0.47 2.66; N 0.56 2.95 4.02; N 0.51 -4.89 1.13; N 2.63 -3.49 2.63; N -1.74 4.02 2.64; Ru 1.30 0.76 -5.03; Si -1.19 3.14 4.05; Ru -1.41 0.76 -5.04; Ru -0.06 -1.59 -5.05; Si 4.35 1.78 2.53; N -4.32 2.92 1.13; N -4.19 -2.39 2.52; Ru 3.95 -2.41 -2.91; Ru 4.02 2.30 -2.90; Ru -0.03 4.69 -2.86; N 0.14 0.07 5.52; Ru -4.11 -2.38 -2.87; Ru -4.11 2.33 -2.94; Ru -0.03 -4.73 -2.94; Si -3.66 1.34 4.06; Ru 5.30 -1.71 -0.88; N 4.99 -2.31 1.26; N 2.53 4.35 2.61; Ru 3.94 -4.02 -0.72; Si 3.10 -2.58 4.05; Si 1.55 -4.89 2.53; N 5.09 0.18 2.61; Ru -1.39 5.52 -0.74; N 4.89 2.74 1.22; Ru 1.33 5.53 -0.77; Ru -4.08 -3.99 -0.78; Si 1.90 -0.10 5.46; Ru -5.52 -1.59 -0.79; Si 5.65 -0.65 1.21; Si -5.19 -0.94 2.55; Ru 2.64 -1.61 -5.05; Ru -0.06 3.11 -5.04; Ru -2.78 -1.60 -5.08; Ru 2.66 4.65 -2.90; Ru 5.36 -0.03 -2.90; Ru 2.62 -4.71 -2.84; Ru -2.73 4.67 -2.84; Si 2.98 5.24 1.21; Ru -2.77 -4.71 -2.95; N 2.61 1.52 5.44; Ru -5.40 3.04 -0.75; Ru -5.50 -0.09 -2.95; Si -1.18 -4.68 4.06; N 0.58 -4.85 4.01; N -6.16 -0.81 1.13; Si -2.40 -2.20 5.47; Si 1.56 2.94 5.44; Ru 2.66 3.09 -5.02; Ru 4.01 0.74 -5.02; Ru -2.76 3.11 -5.01; Ru 1.30 -3.94 -5.01; Ru -1.41 -3.93 -5.02; Ru -4.12 0.74 -5.02; N -4.39 2.95 4.00; Si -2.42 5.64 2.53; Si -4.85 3.82 2.53; N 4.85 -2.37 4.02; N 4.86 2.58 4.02; Ru -6.74 0.67 -0.78; Ru -4.11 5.43 -0.84; N -1.66 -3.81 5.50; N -4.17 0.49 5.49; Si 5.57 -0.75 4.02; N 2.60 -3.42 5.49; Si -0.86 0.09 6.93; N -1.66 4.00 5.49; Si 4.37 1.71 5.44; N 4.86 -5.17 1.12; Si 5.98 -3.81 1.18; Ru -0.09 -0.05 -7.19; N -4.16 5.43 2.43; N -4.16 -2.39 5.44; N -1.88 -1.35 6.89; Si 3.09 5.23 4.02; N 2.38 -0.97 6.89; N -1.90 1.52 6.95; N -6.19 -0.94 4.00; Si 1.57 -4.86 5.44; N 2.59 4.38 5.46; N 5.10 0.10 5.46; Ru 5.34 -1.60 -5.03; Ru 1.30 5.43 -5.03; Ru -1.41 5.43 -5.01; Ru 3.98 -3.95 -5.01; N 0.58 2.97 6.89; Si -5.20 -0.96 5.44; Ru -4.11 -3.92 -5.06; Ru -5.45 -1.61 -5.06; Ru 1.27 2.30 -7.17; Ru 2.65 -0.05 -7.17; Ru -1.42 2.30 -7.17; Ru 1.29 -2.38 -7.18; Ru -5.46 4.62 -2.84; Ru -2.76 -0.04 -7.18; Si -1.18 3.14 6.93; Ru -6.79 2.27 -2.86; Ru -1.41 -2.38 -7.20; Ru 6.72 -2.37 -2.95; Ru 5.34 -4.73 -2.94; Ru 6.75 -3.92 -0.98; Si -3.65 1.33 6.93; Si 3.11 -2.58 6.93; Ru -5.47 3.09 -5.01; Si 5.89 -3.81 4.05; N -6.59 4.04 2.63; Si -2.40 5.61 5.45; N 4.86 -5.25 4.01; Si -4.87 3.81 5.44; N 6.90 -3.82 2.65; N 0.14 0.09 8.34; N 0.58 -4.84 6.89; Si -1.18 -4.68 6.93; Ru -4.11 5.43 -5.06; Ru -6.82 0.74 -5.04; Si 1.90 -0.10 8.32; Ru 4.00 2.32 -7.17; Ru 4.00 -2.37 -7.17; Ru -0.07 4.65 -7.18; Ru -0.07 -4.72 -7.19; Ru -4.13 2.30 -7.19; Ru -4.12 -2.38 -7.20; Ru -6.71 5.42 -0.71; N -4.38 2.94 6.89; Ru -8.15 2.95 -0.82; N -4.15 5.42 5.43; Si -7.63 4.14 1.24; N 4.87 -2.39 6.93; N 4.89 2.55 6.88; N 2.62 1.52 8.34; Si 5.58 -0.77 6.89; Si -2.39 -2.20 8.31; Ru 5.36 -0.05 -7.18; Ru 2.64 4.67 -7.18; Si 1.58 2.96 8.31; Ru -2.76 4.64 -7.17; Ru 2.64 -4.71 -7.18; Ru -2.78 -4.73 -7.18; Ru -5.48 -0.04 -7.20; Si 3.11 5.23 6.89; Ru 6.71 -3.94 -5.02; N -6.18 -0.94 6.88; Ru 1.28 0.71 -9.23; N -1.67 -3.81 8.38; N -4.15 0.47 8.37; N 2.61 -3.43 8.38; N -1.66 4.01 8.38; Ru -0.05 -1.60 -9.33; N -6.63 3.98 5.48; Ru -1.43 0.71 -9.36; Si -7.62 3.99 4.05; Si 4.38 1.70 8.31; N 6.89 -3.83 5.48; N -4.14 -2.39 8.33; Ru -8.10 4.61 -2.89; N 5.10 0.08 8.33; Si 1.58 -4.86 8.32; N 2.62 4.38 8.32; Ru -0.09 3.09 -9.31; Ru 2.64 -1.62 -9.31; Si -0.85 0.13 9.78; Si -5.18 -0.96 8.30; Si 8.62 -3.99 2.55; Ru 8.12 -4.72 -2.94; Ru -2.74 -1.58 -9.34; Si 5.91 -3.81 6.93; N 4.88 -5.25 6.89; N -1.88 -1.30 9.71; Ru -6.80 5.41 -5.01; Ru -8.15 3.08 -5.01; N 2.42 -0.98 9.72; Ru 2.61 3.10 -9.24; Ru 6.69 -2.37 -7.18; Ru 4.01 0.75 -9.24; Ru 5.35 -4.72 -7.19; Ru -4.11 0.73 -9.26; Ru -5.49 4.64 -7.17; Ru -2.79 3.03 -9.29; Ru -1.45 -3.95 -9.26; Ru -6.83 2.31 -7.17; N 0.56 2.95 9.72; Ru 1.26 -3.94 -9.32; N -1.89 1.55 9.91; Si -2.38 5.61 8.32; N 9.03 -4.90 1.13; Si -4.85 3.81 8.32; Si -1.17 3.17 9.86; N -8.79 5.51 1.26; Si -3.63 1.31 9.85; Si 3.10 -2.59 9.86; N -4.14 5.42 8.35; Ru 4.04 -3.93 -9.29; Ru 1.27 5.41 -9.34; Ru -9.38 5.44 -0.88; N 0.54 -4.87 9.72; Ru -1.41 5.45 -9.32; Ru 5.36 -1.59 -9.36; Si -1.19 -4.67 9.85; Ru -5.52 -1.58 -9.34; Ru -4.13 -3.99 -9.34; Si 8.65 -4.00 5.44; N -8.67 5.42 4.02; N -4.33 2.91 9.72; Si -7.61 3.99 6.93; N 9.13 -4.87 4.00; N 0.19 0.07 11.11; N 4.89 2.59 9.72; Ru -5.47 3.06 -9.32; Si 1.87 -0.12 11.12; Si 5.57 -0.79 9.78; N 4.86 -2.40 9.91; N -6.61 3.98 8.37; Ru -0.06 -0.04 -11.42; N 6.91 -3.82 8.37; Ru -4.13 5.42 -9.28; N 2.62 1.52 11.12; Si 3.15 5.22 9.78; Ru 1.23 2.30 -11.26; Ru 2.65 -0.08 -11.26; Si -2.39 -2.11 11.14; Ru -6.84 0.76 -9.34; Si 1.58 2.99 11.12; Ru -1.44 2.28 -11.36; Ru -1.34 -2.42 -11.39; Ru 1.37 -2.43 -11.43; Ru 8.05 -4.73 -7.20; Ru -2.82 -0.03 -11.48; Ru -8.19 4.65 -7.16; N 2.41 -3.37 11.28; N -4.13 0.39 11.28; N -1.74 -3.78 11.28; Ru -9.51 5.42 -5.03; N 4.90 -5.19 9.72; N -4.14 -2.38 11.09; Ru 6.69 -3.92 -9.26; Si 4.42 1.69 11.12; Si 5.94 -3.79 9.85; N -1.51 4.15 11.28; Ru 4.00 2.34 -11.26; N 7.32 -0.98 9.71; N 2.59 4.35 11.11; N 5.10 0.14 11.11; Ru -4.14 -2.38 -11.31; Si 1.45 -4.85 11.18; Ru 4.00 -2.39 -11.36; Ru -0.17 4.58 -11.43; N -8.65 5.42 6.94; Si -5.24 -1.01 11.14; Ru -0.07 -4.72 -11.46; Ru -4.15 2.31 -11.46; N 9.13 -4.87 6.87; Ru -2.81 4.57 -11.27; Ru 2.70 -4.71 -11.27; Ru 2.61 4.63 -11.42; Ru 5.32 -0.03 -11.42; Si 8.66 -4.00 8.30; Ru -5.50 0.05 -11.39; Ru -2.76 -4.70 -11.48; Si -4.79 3.69 11.18; Ru -8.17 3.10 -9.31; Si -2.31 5.72 11.18; Ru -6.87 5.46 -9.29; N -4.14 5.42 11.12; Si -7.57 3.98 9.86; Ru -5.54 4.70 -11.27; Ru 5.33 -4.74 -11.46; Ru 6.69 -2.42 -11.48; Ru -6.85 2.41 -11.43; N -6.55 3.78 11.28; N 6.98 -3.76 11.28; N -8.62 5.42 9.91; N 9.20 -4.88 9.71; Ru -9.56 5.44 -9.36; Ru 7.96 -4.79 -11.39; Si 8.75 -4.03 11.14; Ru -8.20 4.66 -11.36"}, "run_times": ["relaxations with the learned potential PET-MAD, which propose the guest's sites, 4 runs (96 to 318 atoms): 95 to 1,514 s each on 16 vCPUs (AMD EPYC).", "r²SCAN relaxation, 4 runs (96 to 97 atoms): 80 to 244 s each on 8 vCPUs (AMD EPYC).", "r²SCAN single point, with a search for lower electronic states, in the DFT code, 3 runs (96 to 97 atoms): 664 to 996 s each on 8 vCPUs (AMD EPYC).", "PBEsol stresses of the perfect crystal, for its lattice, in the DFT code (2 atoms): 13 s on 16 vCPUs (AMD EPYC).", "PBEsol single point, with a search for lower electronic states, in the DFT code, 2 runs (96 to 97 atoms): 510 to 578 s each on 8 vCPUs (AMD EPYC).", "RPBE stresses of the perfect crystal, for its lattice, in the DFT code (2 atoms): 13 s on 16 vCPUs (AMD EPYC).", "RPBE single point, with a search for lower electronic states, in the DFT code, 2 runs (96 to 97 atoms): 440 to 588 s each on 8 vCPUs (AMD EPYC).", "r²SCAN relaxation, 2 runs (318 atoms): 439 to 567 s each on 16 vCPUs (AMD EPYC, Intel Xeon).", "r²SCAN relaxation, 13 runs (318 to 319 atoms): 17 to 31 s each on one H200.", "r²SCAN single point, with a search for lower electronic states, in the DFT code, 9 runs (318 to 319 atoms): 97 to 161 s each on one H200.", "PBEsol single point, with a search for lower electronic states, in the DFT code, 4 runs (318 to 319 atoms): 55 to 79 s each on one H200.", "RPBE single point, with a search for lower electronic states, in the DFT code, 4 runs (318 to 319 atoms): 65 to 84 s each on one H200.", "r²SCAN relaxation, 3 runs (318 to 319 atoms): 33 to 131 s each on one H100.", "r²SCAN single point, with a search for lower electronic states, in the DFT code, 2 runs (319 atoms): 269 to 271 s each on one H100.", "PBEsol single point, with a search for lower electronic states, in the DFT code (319 atoms): 167 s on one H100.", "RPBE single point, with a search for lower electronic states, in the DFT code (319 atoms): 166 s on one H100."]}